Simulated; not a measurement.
{"formula": "BaFe12O19", "space_group": "P6_3/mmc", "property": "band gap", "method": {"name": "HSE06, without phonons or spin–orbit coupling", "program": "dft", "known_error": "In our tests on 44 magnetic insulators of 3d metals, HSE06 missed the measured gap, mostly an edge of absorption, by 0.7 eV on average, and was usually too wide."}, "notes": ["The least direct gap is taken within one spin.", "Excitations within a partly filled d shell can absorb light far below this gap.", "The remaining notes are on the crystal's structure and ground state.", "r²SCAN+U can choose the wrong magnetic order, or give one to a crystal that really has none."], "structure": {"cell": {"a": 5.912, "c": 23.184}, "sites": [["Ba", "2c", "1/3", "2/3", 0.25], ["Fe", "2a", 0, 0, 0], ["Fe", "2b", 0, 0, 0.25], ["Fe", "4f", "1/3", "2/3", 0.5273], ["Fe", "4f", "1/3", "2/3", 0.6904], ["Fe", "12k", 0.1686, 0.3372, 0.1083], ["O", "4e", 0, 0, 0.1514], ["O", "4f", "1/3", "2/3", 0.0548], ["O", "6h", 0.818, 0.636, 0.25], ["O", "12k", 0.1566, 0.3132, 0.5521], ["O", "12k", 0.4977, -0.0046, 0.1494]], "relaxed_in": "r²SCAN+U (U = 2.5 eV on Fe)", "starting_structure": "a measured one from the Crystallography Open Database"}, "values": {"band_gap_eV": 2.68, "gap_type": "between opposite spins", "valence_top_at": "Γ", "conduction_bottom_at": "Γ", "least_direct_gap_eV": 3.1, "least_direct_gap_at": "Γ", "sizes_of_the_largest_moments_within_atomic_spheres_μB": {"Fe": 4.01, "O": 0.39}}, "measured": ["Measured: ordered moment 4.27 μB (single crystal, for Fe, 4 K, single-crystal neutron diffraction)."], "ground_state": {"method": "r²SCAN+U", "program": "dft", "energy_above_hull_meV_per_atom": 0, "band_gap_eV": 1.8, "magnetic_order": "ferrimagnetic"}, "notes_on_the_results": {"notes": ["The valence top is in the majority spin, and the conduction bottom in the other."]}, "run_times": {"this_property": ["HSE06 single point (64 atoms, 9 k-points, spin-polarised): 57 s on 32 vCPUs (AMD EPYC)."]}}